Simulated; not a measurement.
{"material": "amorphous Si₅₃H₃₇O₁₀ at 1.941 g/cm³", "family": "covalent amorphous films", "design": {"base": "Si", "second": "O", "second_percent": 10, "third": "H", "third_percent": 37, "fourth": null, "fourth_percent": 0, "packing": 90}, "nominal_atomic_percent": {"H": 37.0, "O": 10.0, "Si": 53.0}, "method": "One cell of this glass, which learned potentials quenched from the melt and DFT then relaxed. One cell's values scatter about the glass's. Springs hindered gas molecules from forming while it was hot, and O from bonding to C or H. The density is an input. So fast a quench leaves far more dangling bonds than a real film has, and the composition may really crystallise or unmix. VASP then calculated the cells in r²SCAN+rVV10 at one k-point, without spin. A cell counts as relaxed if no force is over 0.15 eV/Å. A learned potential proposes how the ions follow a strain or a field, and directions in which it slides are pinned. That can leave one cell's modulus a fifth too high. The moduli are Voigt's averages, an upper bound. Neighbours are counted within 0.4 Å of the sum of their covalent radii but not across four-membered rings, and their means are over the atoms other than hydrogen. The mean bond length averages each kind of bond's median, and leaves out bonds to hydrogen. The formation energy is from the elements' crystals and molecules, whose runs had their own cutoff and k-meshes, with no correction. The electrons' responses are plain r²SCAN's. The spectrum is of independent electrons on a finer mesh, with the empty bands raised by HSE06's shift. The index is at 633 nm, from ε∞ in a finite field, with that spectrum's dispersion. A defect's absorption can pull a cell's index below √ε∞.", "check_against_measurements": {"summary": "Against measurements on deposited films, at their measured densities, this method's mean error, and its root-mean-square error in a change, were: Young's modulus 15% high and 31% (9 cases, and 4 with no value); index 31% high and 76% (10 cases, and 7 with no value); dielectric constant κ 4% low and 23% (13 cases, and 1 with no value). Over amorphous materials of all sorts, they were 1% high and 2% for 50 bond lengths, and 1% high and 13% for 53 coordination numbers. The index did no better than predicting no change. No formation energy or thermal conductivity was compared.", "properties": {"Young's modulus": {"bar": "missed, with an error in a change of 31%, against a bar of 22% and 143% for predicting no change", "least_change_taken_as_resolved": "37%"}, "dielectric constant κ": {"bar": "missed, with an error in a change of 23%, against a bar of 15% and 40% for predicting no change", "least_change_taken_as_resolved": "27%"}, "mean bond length": {"bar": "missed, with an error in a change of 2.7% among films, against a bar of 2% and 22% for predicting no change", "least_change_taken_as_resolved": "4%"}, "mean coordination number": {"bar": "missed, with an error in a change of 13% (15% among films), against a bar of 10% and 69% for predicting no change", "least_change_taken_as_resolved": "17%"}}, "failed": {"refractive index": "an error in a change of 76%, against a bar of 3.5% and 18% for predicting no change"}}, "atoms_in_the_cell": {"H": 50, "O": 14, "Si": 72}, "density_g_per_cm3": 1.941, "youngs_modulus_gpa": 56.992, "mean_coordination": 3.674, "mean_bond_length_angstrom": 2.189, "formation_energy_ev_per_atom": -0.302, "pressure_gpa": 2.528, "bulk_modulus_gpa": 38.705, "shear_modulus_gpa": 22.714, "failures": [], "structure_from_the_learned_potential": {"cubic_cell_side_angstrom": 12.525, "positions_angstrom": {"H": [[5.621, 1.251, 2.56], [3.922, 0.256, 3.651], [4.795, 4.042, 11.961], [2.403, 9.29, 4.909], [12.326, 10.736, 7.084], [1.765, 1.566, 7.674], [6.579, 10.054, 2.876], [12.358, 5.34, 4.292], [9.884, 1.428, 11.376], [6.705, 1.944, 11.449], [7.726, 7.6, 0.599], [9.615, 11.445, 0.467], [5.268, 8.372, 4.615], [11.993, 7.91, 9.332], [6.396, 5.735, 10.265], [5.106, 1.579, 5.811], [8.428, 7.784, 7.042], [0.226, 2.01, 6.113], [10.724, 2.441, 0.818], [9.432, 8.196, 3.27], [11.661, 7.636, 5.133], [2.191, 2.923, 11.732], [1.464, 7.794, 3.591], [8.694, 3.195, 0.5], [4.329, 12.047, 0.949], [6.342, 7.828, 2.383], [2.055, 11.891, 6.926], [6.753, 11.562, 10.198], [11.929, 10.085, 5.198], [12.481, 4.292, 6.532], [8.966, 5.568, 0.66], [11.736, 0.991, 12.214], [4.537, 10.473, 3.754], [2.249, 11.061, 3.618], [6.06, 5.003, 3.825], [5.116, 2.806, 3.996], [2.286, 10.731, 9.061], [7.03, 9.375, 11.663], [2.708, 2.13, 2.699], [0.621, 12.356, 8.613], [11.866, 2.864, 11.628], [2.629, 0.051, 1.519], [10.93, 6.558, 7.071], [8.94, 6.175, 5.692], [3.393, 12.038, 9.486], [7.7, 12.157, 3.273], [7.341, 10.88, 1.037], [9.819, 11.878, 4.76], [10.451, 6.793, 1.621], [8.093, 11.917, 11.538]], "O": [[5.055, 8.407, 0.297], [10.368, 3.218, 3.175], [7.937, 2.225, 2.992], [0.89, 0.808, 3.916], [0.287, 2.74, 2.233], [1.476, 3.389, 4.504], [1.848, 5.395, 2.842], [4.077, 4.314, 1.91], [7.448, 0.873, 0.878], [6.358, 3.269, 1.219], [5.853, 5.888, 0.797], [11.174, 0.7, 2.551], [2.777, 5.825, 0.367], [3.998, 6.951, 2.328]], "Si": [[9.658, 9.637, 2.948], [12.509, 12.312, 2.938], [9.726, 9.979, 0.676], [11.243, 2.295, 2.153], [7.105, 12.003, 0.097], [3.542, 11.466, 4.216], [2.172, 6.363, 11.479], [5.27, 4.358, 0.787], [11.95, 11.97, 7.824], [8.193, 8.569, 12.116], [7.222, 2.224, 10.086], [11.299, 7.903, 6.549], [7.647, 4.525, 10.381], [11.16, 4.123, 11.34], [4.851, 11.725, 12.123], [8.358, 1.4, 6.92], [5.192, 1.874, 8.977], [11.414, 7.66, 10.696], [6.92, 10.645, 9.056], [3.889, 3.757, 8.442], [9.811, 0.772, 5.216], [11.811, 7.225, 1.189], [9.176, 7.699, 10.205], [10.292, 11.527, 9.418], [1.654, 6.288, 8.082], [6.048, 6.527, 7.034], [9.105, 2.613, 4.048], [1.95, 1.82, 10.756], [1.405, 2.257, 3.338], [7.714, 10.707, 3.561], [3.396, 5.772, 9.574], [5.192, 9.13, 9.426], [1.352, 9.637, 0.812], [5.347, 7.312, 1.453], [3.123, 5.634, 1.919], [0.283, 4.44, 7.975], [6.785, 1.885, 1.941], [2.285, 8.721, 11.41], [0.439, 0.33, 11.722], [0.555, 8.502, 2.667], [7.006, 12.019, 7.179], [9.025, 4.407, 12.268], [1.788, 2.734, 8.586], [10.804, 4.332, 9.073], [4.477, 4.899, 6.424], [9.242, 9.008, 6.823], [11.736, 9.325, 12.349], [5.735, 3.897, 4.774], [7.777, 3.41, 5.816], [3.892, 0.548, 10.432], [11.545, 1.322, 6.602], [10.157, 2.266, 8.238], [1.274, 5.017, 4.336], [11.793, 10.202, 3.725], [1.364, 11.934, 1.103], [9.344, 1.069, 10.035], [4.458, 9.433, 11.645], [8.975, 5.703, 8.906], [5.47, 6.831, 9.282], [7.544, 10.231, 5.779], [12.438, 5.957, 11.841], [8.131, 5.514, 6.75], [4.111, 9.47, 7.338], [5.805, 8.64, 5.983], [0.752, 8.414, 7.704], [1.273, 9.773, 9.552], [9.015, 9.678, 9.002], [12.141, 10.972, 10.661], [2.453, 8.423, 6.123], [5.038, 0.668, 6.984], [3.455, 11.576, 6.544], [2.564, 6.113, 5.927]]}}, "structure_relaxed_by_dft": {"cubic_cell_side_angstrom": 12.525, "positions_angstrom": {"H": [[5.526, 1.342, 2.5], [3.844, 0.349, 3.51], [4.638, 4.008, 11.977], [2.339, 9.283, 4.844], [12.31, 10.733, 7.053], [1.812, 1.632, 7.698], [6.612, 10.019, 2.864], [12.381, 5.279, 4.358], [9.873, 1.324, 11.454], [6.695, 1.726, 11.429], [7.716, 7.593, 0.647], [9.63, 11.443, 0.481], [5.257, 8.439, 4.557], [12.028, 7.954, 9.406], [6.36, 4.841, 10.799], [5.152, 1.658, 5.781], [8.405, 7.767, 6.994], [0.279, 1.983, 6.145], [10.857, 2.426, 0.807], [9.448, 8.194, 3.276], [11.58, 7.56, 5.222], [2.204, 2.858, 11.813], [1.493, 7.788, 3.545], [8.848, 3.046, 0.631], [4.33, 12.041, 0.946], [6.307, 7.851, 2.313], [1.996, 12.024, 6.791], [6.689, 11.662, 10.19], [11.972, 10.052, 5.19], [12.511, 4.307, 6.588], [8.961, 5.452, 0.673], [11.678, 0.96, 12.17], [4.663, 10.631, 3.716], [2.324, 11.003, 3.488], [6.152, 5.052, 3.874], [5.104, 2.877, 4.0], [2.281, 10.758, 9.011], [7.017, 9.395, 11.661], [2.731, 2.141, 2.689], [0.537, 12.372, 8.624], [11.973, 2.827, 11.603], [2.621, 0.078, 1.404], [10.879, 6.6, 7.276], [9.037, 6.123, 5.773], [3.406, 12.021, 9.461], [7.706, 12.156, 3.25], [7.321, 10.87, 1.06], [9.865, 11.893, 4.752], [10.444, 6.963, 1.388], [8.083, 11.895, 11.565]], "O": [[5.01, 8.425, 0.213], [10.302, 3.217, 3.138], [7.833, 2.297, 3.017], [0.935, 0.791, 3.93], [0.298, 2.779, 2.33], [1.559, 3.369, 4.568], [1.869, 5.402, 2.907], [4.091, 4.349, 1.933], [7.423, 0.854, 0.926], [6.361, 3.293, 1.115], [5.796, 5.908, 0.716], [11.199, 0.717, 2.61], [2.675, 5.796, 0.392], [3.961, 6.996, 2.266]], "Si": [[9.671, 9.634, 2.947], [0.009, 12.316, 2.953], [9.707, 9.969, 0.666], [11.269, 2.308, 2.184], [7.091, 11.995, 0.121], [3.565, 11.547, 4.108], [2.22, 6.335, 11.44], [5.227, 4.372, 0.746], [11.895, 11.962, 7.778], [8.146, 8.549, 12.13], [7.267, 2.016, 10.084], [11.258, 7.894, 6.64], [7.692, 4.276, 10.481], [11.198, 4.057, 11.349], [4.848, 11.727, 12.111], [8.373, 1.423, 6.969], [5.205, 1.882, 8.964], [11.343, 7.646, 10.7], [6.833, 10.718, 9.061], [3.953, 3.835, 8.492], [9.796, 0.785, 5.213], [11.88, 7.241, 1.091], [9.07, 7.65, 10.218], [10.25, 11.471, 9.379], [1.724, 6.326, 8.156], [6.024, 6.629, 7.093], [9.055, 2.607, 4.04], [1.964, 1.816, 10.768], [1.451, 2.261, 3.381], [7.725, 10.708, 3.556], [3.605, 5.911, 9.589], [5.096, 9.191, 9.305], [1.321, 9.647, 0.761], [5.312, 7.336, 1.378], [3.106, 5.647, 1.932], [0.307, 4.493, 8.034], [6.733, 1.928, 1.913], [2.25, 8.711, 11.371], [0.403, 0.335, 11.683], [0.572, 8.5, 2.639], [6.988, 12.05, 7.163], [9.086, 4.244, 12.34], [1.838, 2.798, 8.619], [10.789, 4.337, 9.089], [4.514, 4.949, 6.451], [9.207, 9.015, 6.851], [11.707, 9.367, 12.291], [5.761, 3.935, 4.795], [7.786, 3.43, 5.867], [3.896, 0.54, 10.406], [11.545, 1.354, 6.581], [10.19, 2.24, 8.282], [1.31, 4.999, 4.406], [11.81, 10.188, 3.719], [1.34, 11.953, 1.063], [9.399, 1.004, 10.073], [4.424, 9.459, 11.565], [8.865, 5.626, 8.987], [5.749, 6.987, 9.417], [7.537, 10.25, 5.781], [12.464, 5.928, 11.75], [8.095, 5.563, 6.784], [4.076, 9.604, 7.244], [5.771, 8.68, 5.939], [0.769, 8.416, 7.672], [1.284, 9.777, 9.495], [8.896, 9.653, 9.031], [12.141, 10.971, 10.584], [2.445, 8.461, 6.078], [5.025, 0.724, 6.93], [3.4, 11.684, 6.435], [2.59, 6.139, 5.98]]}}, "run_times": ["melt and quenches on learned NEPs in LAMMPS, and an anneal on PET-MAD-S 1.6, 6 runs (134 to 136 atoms): 7,243 to 13,864 s each on 4 vCPUs (AMD EPYC).", "r²SCAN+rVV10 relaxation in VASP, 6 runs (134 to 136 atoms): 436 to 3,044 s each on 16 vCPUs (AMD EPYC, Intel Xeon).", "r²SCAN response to a field in VASP, with no result: 148 s on 16 vCPUs (AMD EPYC).", "r²SCAN+rVV10 elastic constants in VASP, 6 runs (134 to 136 atoms): 1,384 to 2,061 s each on 16 vCPUs (AMD EPYC, Intel Xeon).", "HSE06 levels in VASP, 4 runs (134 to 136 atoms): 183 to 653 s each on 16 vCPUs (AMD EPYC).", "r²SCAN optical spectrum in VASP, 4 runs (134 to 136 atoms): 710 to 1,501 s each on 16 vCPUs (AMD EPYC).", "r²SCAN response to a field in VASP, 3 runs (134 to 136 atoms): 1,586 to 4,143 s each on 16 vCPUs (AMD EPYC).", "r²SCAN+rVV10 force constants in VASP, 3 runs (134 to 136 atoms): 741 to 1,419 s each on 16 vCPUs (AMD EPYC)."]}